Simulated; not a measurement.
{"formula": "C16H20FeLiN", "space_group": "P-1", "property": "Bader charges", "method": {"name": "r²SCAN+rVV10, with Bader's analysis of the density", "program": "our DFT code", "known_error": "In our tests on over 100 crystals, our DFT code's and VASP's mean charges of an element differed by 0.01 e in the median, and by about 0.3 e at most, in perchlorates, where our DFT code's match a calculation with all the electrons."}, "notes": ["Sites are numbered by element in the order of the structure's list, and are given only where an element's atoms differ by 0.05 e or more.", "A Bader charge is not an oxidation state: in a salt it's usually smaller, and in an alloy it also counts how the atoms share the space.", "Our own script averages the atoms' charges, and gives any maximum of the density on a bond between two like atoms of a non-metal or metalloid to those atoms.", "The remaining notes are on the crystal's structure and ground state.", "In a crystal of molecules, the gap in r²SCAN+rVV10 was typically 35 to 45% narrower than by G₀W₀ in our tests."], "structure": {"cell": {"a": 7.375, "b": 9.183, "c": 10.287, "alpha": 107.33, "beta": 98.28, "gamma": 101.74}, "sites": [["Li", "2i", 0.0702, 0.1074, 0.4654], ["Fe", "2i", 0.2583, 0.3096, 0.7309], ["C", "2i", 0.0001, 0.1361, 0.6598], ["C", "2i", 0.0266, 0.7075, 0.2903], ["C", "2i", 0.0742, 0.3751, 0.8513], ["C", "2i", 0.0867, 0.6909, 0.6873], ["C", "2i", 0.1055, 0.1537, 0.2041], ["C", "2i", 0.1241, 0.1259, 0.778], ["C", "2i", 0.1662, 0.2694, 0.895], ["C", "2i", 0.1977, 0.9824, 0.7729], ["C", "2i", 0.3574, 0.966, 0.6922], ["C", "2i", 0.3789, 0.8564, 0.1008], ["C", "2i", 0.385, 0.4081, 0.6014], ["C", "2i", 0.41, 0.253, 0.5824], ["C", "2i", 0.4613, 0.5942, 0.1872], ["C", "2i", 0.4647, 0.8938, 0.255], ["C", "2i", 0.465, 0.5023, 0.7441], ["C", "2i", 0.4988, 0.7503, 0.2856], ["N", "2i", 0.033, 0.8396, 0.7068], ["H", "2i", 0.0422, 0.4057, 0.3471], ["H", "2i", 0.0448, 0.1567, 0.1009], ["H", "2i", 0.0818, 0.495, 0.9135], ["H", "2i", 0.1111, 0.6572, 0.3513], ["H", "2i", 0.1502, 0.0451, 0.1894], ["H", "2i", 0.1674, 0.6877, 0.7847], ["H", "2i", 0.1698, 0.6695, 0.6075], ["H", "2i", 0.2288, 0.2552, 0.2533], ["H", "2i", 0.2574, 0.2961, 0.9959], ["H", "2i", 0.2518, 0.9878, 0.8804], ["H", "2i", 0.2356, 0.7783, 0.0711], ["H", "2i", 0.298, 0.9422, 0.5814], ["H", "2i", 0.3208, 0.4475, 0.5214], ["H", "2i", 0.3709, 0.9652, 0.08], ["H", "2i", 0.3592, 0.9318, 0.3133], ["H", "2i", 0.3723, 0.1547, 0.4847], ["H", "2i", 0.405, 0.8624, 0.6985], ["H", "2i", 0.3976, 0.5581, 0.0775], ["H", "2i", 0.4646, 0.7997, 0.0335], ["H", "2i", 0.4659, 0.6244, 0.7923]], "relaxed_in": "r²SCAN+rVV10", "starting_structure": "a measured one from the Crystallography Open Database"}, "values": {"mean_charges_e": {"Li": 0.87, "Fe": 0.8, "C": -0.07, "N": -1.11, "H": 0.02}, "charges_of_unlike_sites_e": {"C1": -0.53, "C2": -0.19, "C3": -0.19, "C4": 0.32, "C5": 0.29, "C6": -0.18, "C7": -0.19, "C8": 0.33, "C9": 0.01, "C10": -0.03, "C11": -0.16, "C12": -0.21, "C13": -0.15, "C14": 0.08, "C15": -0.16, "C16": -0.11, "H1": 0.02, "H2": 0.01, "H3": 0.06, "H4": 0.03, "H5": 0.04, "H6": 0.01, "H7": 0.02, "H8": 0.02, "H9": 0.05, "H10": -0.01, "H11": 0.03, "H12": 0.02, "H13": 0.06, "H14": -0.01, "H15": 0.02, "H16": 0.03, "H17": -0.01, "H18": 0.07, "H19": -0.01, "H20": 0.05}, "mean_basin_volumes_Å3": {"Li": 3.3, "Fe": 10.2, "C": 9.7, "N": 10.7, "H": 6.8}}, "ground_state": {"method": "r²SCAN+rVV10", "program": "our DFT code", "energy_above_hull_meV_per_atom": 172, "magnetic_order": "none"}, "notes_on_the_results": {"notes": ["The remaining notes are on the crystal's structure and ground state.", "Its volume ends 5% smaller than in the measured structure from which it began. The calculation leaves out thermal and zero-point expansion."]}, "run_times": {"this_property": ["Our DFT code, r²SCAN+rVV10 single point with Bader charges (78 atoms, 80 k-points): 44 s on 16 vCPUs (AMD EPYC)."]}}